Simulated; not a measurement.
{"formula": "ZnSiN2", "space_group": "Pna2_1", "property": "core-level binding energy in X-ray photoemission", "of": {"line": "N 1s"}, "method": {"name": "HSE06 without the valence electrons' spin–orbit coupling, with a core electron taken out of one atom in a supercell of 64 atoms, and the valence electrons relaxed (ΔSCF)", "program": "dft", "known_error": "In our tests without moments, this calculation in HSE06 missed 25 measured lines of B to Ti by 0.45 eV on average, mostly on the low side."}, "notes": ["The hole leaves the supercell charged. The DFT code adds 0.50 eV for its periodic images, with the electrons' permittivity of 4.7 to 4.9 that it gives in r²SCAN.", "Counted from the valence band's top, an energy tells as much of that top as of the atom's charge, and a spectrum that is counted from the Fermi level would lie higher.", "The sites of N are numbered as the structure lists them, and a value without a site is the mean over its atoms.", "The energies are the calculation's own, with no measured line to set their scale. In the supercell, the DFT code's search for a lower state of the electrons was off. Satellites, vibrations and surfaces are left out.", "The remaining notes are on the crystal's structure and ground state.", "The gap in r²SCAN is typically 20 to 30% too narrow, by our tests."], "values": {"binding_energy_from_the_valence_band_top_eV": 394.47, "binding_energy_from_the_valence_band_top_by_site_eV": {"N1": 394.44, "N2": 394.5}, "counted_from": "the valence band's top"}, "structure": {"cell": {"a": 5.235, "b": 6.254, "c": 5.022}, "sites": [["Zn", "4a", 0.0836, 0.1245, 0], ["Si", "4a", 0.0727, 0.6251, 0.001], ["N", "4a", 0.0555, 0.5988, 0.3469], ["N", "4a", 0.1077, 0.1519, 0.4055]], "relaxed_in": "r²SCAN", "starting_structure": "a calculated one from the Materials Project"}, "ground_state": {"method": "r²SCAN", "program": "dft", "energy_above_hull_meV_per_atom": 0, "magnetic_order": "none"}, "notes_on_the_results": {"notes": ["The same calculation in plain r²SCAN gives a mean of 395.59 eV. Part of that difference is the core's own, and alike in all of the element's crystals."]}, "run_times": {"this_property": ["HSE06 single point (16 atoms, 32 k-points): 18 s on 16 vCPUs (AMD EPYC).", "r²SCAN DFPT permittivity and Born charges with their ground state (16 atoms, 72 k-points, further k-points of its own for the field's response): 11 s on 16 vCPUs (AMD EPYC).", "pydefect, image-charge correction: 1 s on 4 vCPUs (AMD EPYC).", "HSE06 ΔSCF core-level binding energy from a ground state and a spin-polarised core-hole run, 2 runs (64 atoms, 8 k-points): 22 to 24 min each on 16 vCPUs (AMD EPYC).", "r²SCAN single point (16 atoms, 32 k-points): 8 s on 4 vCPUs (AMD EPYC).", "r²SCAN ΔSCF core-level binding energy from a ground state and a spin-polarised core-hole run, 2 runs (64 atoms, 8 k-points): 54 to 58 s each on 16 vCPUs (AMD EPYC).", "Together these used 13 vCPU-hours."]}}